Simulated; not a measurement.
{"formula": "NiAl", "space_group": "Pm-3m", "property": "surface energy and work function", "of": {"face": "(1 0 0)", "termination": "half a plane of Ni, with Al at 1.43 Å beneath it as cut"}, "method": {"name": "r²SCAN on a slab", "program": "dft", "known_error": "In our r²SCAN tests, work functions were 0.2 eV too low on average and up to 0.7 (37 faces of 16 crystals), and five elements' mean surface energies within 21% of measurement; compounds' are untested."}, "notes": ["The slab has no spin, so any moment that Ni would take up at the face is left out.", "The surface stress is rough: in our test on one face of a metal, it went from 0.8 to 1.9 N/m with the mesh and the thickness.", "The cut leaves half of one plane on each side, and a face that ends in a whole plane can have very different values. The measurements needn't be of this ending.", "The cut breaks 48.8 Ni–Al (2.48 Å), 24.4 Ni–Ni (2.86 Å) and 12.2 Al–Al (2.86 Å) bonds per nm², for the two new faces together.", "The slab is bare and stoichiometric. A learned potential (PET-OMat) chose its cut and starting positions, from which r²SCAN relaxed it. A reconstruction may have been missed, and no other thickness was tried."], "caution": "The crystal's structure or ground state is in some doubt; see the notes after the results.", "structure": {"cell": {"a": 2.863}, "sites": [["Ni", "1a", 0, 0, 0], ["Al", "1b", 0.5, 0.5, 0.5]], "relaxed_in": "r²SCAN", "starting_structure": "a measured one from the Crystallography Open Database", "slab": {"atoms": 20, "thickness_A": 14.3, "surface_cell": {"a": 2.86, "b": 5.73, "gamma": 90.0}}}, "values": {"surface_energy_J_per_m2": 2.59, "work_function_eV": 4.51, "tensile_surface_stress_averaged_over_directions_N_per_m": 2.1, "outer_atoms_move_out_from_slab_middle_A": {"Ni": -0.15}}, "measured": ["The measured work function is 4.81 eV, of the clean (110) face, by photoemission, on a single crystal (Hanbicki et al., arXiv:cond-mat/0205623, 2002).", "A measured value depends on the face, and on how clean and flat the surface was.", "Measured on NiAl (CsCl structure (B2), Pm-3m): work function 4.81 eV ((110) face, photoemission low-energy cutoff).", "Measured on NiAl (Pm-3m): work function 4.8 eV (single crystal, (110) face)."], "ground_state": {"method": "r²SCAN", "program": "dft", "energy_above_hull_meV_per_atom": 0, "magnetic_order": "none"}, "notes_on_the_results": {"notes": ["Another cut of this face gives 2.6 J/m², as the mean of its two sides.", "Another cut of this face gives 2.51 J/m².", "The remaining notes are on the crystal's structure and ground state.", "Learned potentials relaxed some other structures of this formula and put them higher, and DFT didn't calculate them, so one may still be lower."]}, "run_times": {"this_property": ["The learned potential PET-OMat, screening and relaxations of candidate slabs, 3 runs (at most 112 atoms): from 18 s (1 face) to 41 s (7 faces) on 16 vCPUs (AMD EPYC), summing to 90 s.", "r²SCAN relaxation in a fixed cell, 5 runs (cell with vacuum, 4 steps): from 41 s (20 atoms, 91 k-points) to 2.4 min (16 atoms, 117 k-points) on 16 vCPUs (Intel Xeon), summing to 9.4 min.", "r²SCAN relaxation in a fixed cell (10 atoms, 169 k-points, cell with vacuum, 4 steps): 2.7 min on 4 vCPUs (Intel Xeon).", "r²SCAN single point, 5 runs (cell with vacuum): from 21 s (20 atoms, 190 k-points) to 2.5 min (36 atoms, 112 k-points) on 16 vCPUs (Intel Xeon), summing to 5.3 min.", "r²SCAN single point, 6 runs: from 14 s (2 atoms, 8,303 k-points) to 62 s (2 atoms, 8,778 k-points) on 4 vCPUs (Intel Xeon), summing to 4.0 min.", "Together these used 4.8 vCPU-hours.", "These runs were for 6 cuts of its faces together."]}}